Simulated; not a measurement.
{"formula": "HfZr2IrAu2In3", "space_group": "Amm2", "property": "relaxed structure and formation energy", "method": {"name": "r²SCAN", "program": "our DFT code", "known_error": "On alloys and other crystals with few anions or none in our tests, it missed measured formation enthalpies by 0.05 eV per atom and volumes by 1.5% on average. Its competing phases and elements may have used any of our builds. Put on one zero, their energies agreed within 0.13 meV per atom in nine of ten, but about one magnetic run in fifty ended in another state."}, "notes": ["A learned potential took the relaxation's first steps, and DFT finished it. No distortion of lower symmetry was looked for, except any that an order of spins or orbitals brings, so the crystal may be unstable against one.", "The values with spin–orbit coupling rest on a further run, with no atom moved. All the others leave it out. In our tests on six compounds, our DFT code and VASP differed by 0.01 eV per atom on average in the coupling's effect on the formation energy.", "The hull is built from a list of measured and predicted phases of these elements, in the same method. Most of those were relaxed by a learned potential and then loosely by DFT, which in a few left the potential's cell as it was.", "In our tests the cohesive energies of 22 transition metals missed by 0.4 eV per atom on average, and a compound carries its elements' errors in proportion.", "The states at the Fermi level are averaged over about 0.1 eV.", "A label such as In1 counts that element's sites, in the structure's order.", "Our list of phases has no other structure of this formula, so none was compared."], "values": {"formation_energy_eV_per_atom": -0.576, "energy_above_hull_meV_per_atom": 84, "cohesive_energy_eV_per_atom": 4.9, "band_gap_eV": 0.0, "states_at_fermi_level_per_eV_per_atom": 0.48, "unenhanced_sommerfeld_coefficient_mJ_per_K2_per_mol_of_atoms": 1.12, "density_g_per_cm3": 11.84, "volume_Å3_per_atom": 20.13, "magnetic_order": "none", "formation_energy_with_spin_orbit_eV_per_atom": -0.602, "band_gap_with_spin_orbit_eV": 0.0, "states_at_fermi_level_with_spin_orbit_per_eV_per_atom": 0.47, "dimensions_of_bonding": 3, "is_polar": true, "nearest_neighbours_Å": {"Au–In": 2.71, "Ir–In": 2.73, "Hf–Ir": 2.79, "Zr–Ir": 2.86}, "neighbours": {"Hf": "1 Ir at 2.79 Å, 4 Au at 2.97 Å, 6 In (4 at 3.23 and 2 at 3.26 Å) and 4 Zr (2 at 3.78 and 2 at 3.82 Å)", "Zr": "1 Ir at 2.86 Å, 4 Au at 3.01 Å, 6 In (2 at 3.21 and 4 at 3.22 Å) and 2 Hf at 3.78 and 3.82 Å", "Ir": "6 In (4 at 2.73 and 2 at 2.75 Å), 1 Hf at 2.79 Å and 2 Zr at 2.86 Å", "Au": "3 In (2 at 2.71 and 1 at 2.72 Å), 2 Hf at 2.97 Å and 4 Zr at 3.01 Å", "In1": "2 Au at 2.71 Å, 2 Ir at 2.75 Å, 2 In at 3.14 Å, 4 Zr at 3.22 Å and 2 Hf at 3.26 Å [distorted cuboctahedron]", "In2": "2 Au at 2.71 and 2.72 Å, 2 Ir at 2.73 Å, 2 In at 3.14 and 3.18 Å, 4 Zr (2 at 3.21 and 2 at 3.22 Å) and 2 Hf at 3.23 Å"}, "shortest_distances_of_other_pairs_Å": {"Zr–Zr": 3.8}, "lowest_mixture_of_other_formulas": [{"formula": "ZrAuIn", "space_group": "F-43m", "share_of_atoms": 0.583, "formation_energy_eV_per_atom": -0.617, "structure_is_from": "the Materials Project"}, {"formula": "Hf3Ir2In3", "space_group": "P-62m", "share_of_atoms": 0.148, "formation_energy_eV_per_atom": -0.692, "structure_is_from": "OQMD"}, {"formula": "HfIr", "space_group": "Cmcm", "share_of_atoms": 0.111, "formation_energy_eV_per_atom": -1.053, "structure_is_by_analogy": true}, {"formula": "AuIn2", "space_group": "Fm-3m", "share_of_atoms": 0.083, "formation_energy_eV_per_atom": -0.312, "structure_is_from": "the Materials Project"}, {"formula": "Zr3Ir2In3", "space_group": "P-62m", "share_of_atoms": 0.074, "formation_energy_eV_per_atom": -0.732, "structure_is_from": "OQMD"}], "energy_above_that_mixture_meV_per_atom": 84}, "structure": {"cell": {"a": 4.087, "b": 12.351, "c": 7.178}, "sites": [["Hf", "2a", 0, 0, 0], ["Zr", "4d", 0, 0.1991, 0.4067], ["Ir", "2a", 0, 0, 0.6109], ["Au", "4e", 0.5, 0.1639, 0.104], ["In", "2b", 0.5, 0, 0.3541], ["In", "4e", 0.5, 0.1289, 0.7312]], "relaxed_in": "r²SCAN", "before_relaxation": {"source": "a calculated one from the Open Quantum Materials Database", "space_group": "Amm2", "cell": {"a": 4.075, "b": 12.445, "c": 7.238}, "sites": [["Hf", "2a", 0, 0, 0], ["Zr", "4d", 0, 0.1988, 0.4079], ["Ir", "2a", 0, 0, 0.6135], ["Au", "4e", 0.5, 0.1631, 0.1044], ["In", "2b", 0.5, 0, 0.3551], ["In", "4e", 0.5, 0.1301, 0.7324]]}}, "notes_on_the_results": {"notes": ["The formation energy is relative to hcp Hf, ω-Zr (lower in r²SCAN than its usual form), fcc Ir, fcc Au and tetragonal In.", "No lower state came from starting with parallel or opposed spins."]}, "run_times": {"relaxation_and_ground_state": ["The learned potential PET-MAD, first guess at the structure, which DFT may not use (9 atoms): 10 s on 4 vCPUs (AMD EPYC).", "Our DFT code, r²SCAN single point, 8 runs (9 atoms): from 16 s (192 k-points, light settings) to 34 s (180 k-points, spin-polarised, light settings) on 4 vCPUs, summing to 3.4 min.", "Our DFT code, r²SCAN single point, 5 runs (spin-polarised, light settings): from 16 s (9 atoms, 180 k-points) to 31 s (18 atoms, 5×5×5 k-mesh) on 16 vCPUs, summing to 2.0 min.", "Our DFT code, r²SCAN relaxation (9 atoms, 224 k-points, 5 steps): 14 s on 16 vCPUs (AMD EPYC).", "Our DFT code, r²SCAN single point with band energies (9 atoms, 240 k-points, bands at 198 k-points): 18 s on 16 vCPUs (AMD EPYC).", "Our DFT code, r²SCAN single point with density of states (9 atoms, 96 k-points, 768-point k-mesh for the density of states): 28 s on 4 vCPUs (AMD EPYC).", "Our DFT code, r²SCAN+SOC single point with density of states (9 atoms, 96 k-points, 768-point k-mesh for the density of states): 42 s on 16 vCPUs (AMD EPYC).", "Together these used 69 vCPU-minutes."]}}